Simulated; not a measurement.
{"material": "amorphous Al₀.₇La₀.₃O₁.₅ on InGaAs₂", "family": "amorphous insulators on silicon, germanium and other cubic channels", "design": {"channel": "InGaAs2", "host": "Al", "guest": "La", "share": 0.3, "nitrogen": 0}, "what": "one cell of amorphous Al₀.₇La₀.₃O₁.₅", "formula": "Al31La13O66", "method": "Quenched from the melt with the learned potential PET-MAD, which also gave the vibrations, and relaxed with its cell in r²SCAN (our DFT code). The gap with vibrations is from one snapshot, so its difference from the gap at rest is noisy. A gap is at Γ. It passes over one filled level for every 20 anions, and up to as many empty ones that are spread over fewer than ten atoms. Our DFT code is version 0.2.0, and VASP is version 6.6.1, in our patched build r10. PET-MAD gives forces in two ways, as the gradient of its energy and by a quicker direct prediction, which needn't agree with it. This cell was quenched with the gradient, and the glasses in the method's own check against measurements with the direct forces. The optical permittivity is from r²SCAN in VASP.", "check_against_measurements": {"summary": "This method failed its check, against internal photoemission from one group on 12 channels and photoemission from seven groups on silicon. Between channels, a change in the insulator's conduction edge over the channel's valence edge was 0.68 eV off (root mean square), where 0.5 was allowed and predicting no change gives 0.70. A change of insulator was 0.69 eV off for electrons, against 0.64, and 0.87 for holes, against 0.92. Without silica, both were about twice as far off as predicting no change. Against internal photoemission, the conduction edges of insulators other than silica lay 0.5 eV too low on silicon, on average, and 0.5 eV too high on germanium. Barriers for holes were 0.7 eV too high on average, and Al₂O₃'s and HfO₂'s on silicon 0.9 to 2.3 eV too high. Nine of the alloy channels weren't compared, SiGe among them. The channel's gap, which the barrier for electrons subtracts, is unchecked, as are the density, the permittivity and the bonds.", "properties": {}}, "caveats": ["By our own rule, a cell is partly crystallised if its cations' strongest Bragg peak is over half a perfect crystal's. Glassy ones have 0.15 to 0.4 of it, and some lie between.", "The hybrid's gaps of these glasses can miss those of real films by about 2 eV either way. Silica's is 9.9 eV against a measured 8.9 (Afanas'ev and Stesmans, 2000)."], "quench_ps": 13.8, "partly_crystallised": false, "density_g_cm3": 4.047, "optical_permittivity_zz": 3.044, "gap_ev": {"r2scan": 4.223, "hse06": 5.274, "dielectric_dependent_pbe0": 6.741, "dielectric_dependent_pbe0_with_vibrations": 6.493}, "cations": {"Al": {"anions_around": 4.258, "median_bond_angstrom": 1.782}, "La": {"anions_around": 7.077, "median_bond_angstrom": 2.521}}, "largest_force_left_ev_angstrom": 0.04, "structure_from_learned_potential": {"lattice_angstrom": [[11.478, 0.0, 0.0], [0.0, 11.478, 0.0], [0.0, 0.0, 11.478]], "sites_fractional": [["Al", 0.0004, 0.0457, 0.0583], ["O", 0.8129, 0.7354, 0.4465], ["O", 0.4892, 0.3529, 0.3917], ["La", 0.1587, 0.6087, 0.2573], ["O", 0.632, 0.5093, 0.288], ["La", 0.7891, 0.5098, 0.8299], ["O", 0.1384, 0.4496, 0.5637], ["O", 0.0822, 0.6939, 0.0694], ["La", 0.8279, 0.8414, 0.2371], ["O", 0.5492, 0.6371, 0.9409], ["O", 0.4596, 0.8205, 0.0733], ["O", 0.4683, 0.2254, 0.1527], ["O", 0.5502, 0.4158, 0.8002], ["Al", 0.7827, 0.1859, 0.8429], ["O", 0.9861, 0.949, 0.7065], ["Al", 0.957, 0.7042, 0.4378], ["La", 0.3721, 0.4806, 0.5373], ["La", 0.3418, 0.7172, 0.8289], ["La", 0.4845, 0.2286, 0.9291], ["O", 0.7241, 0.2607, 0.217], ["Al", 0.7255, 0.3223, 0.0651], ["O", 0.4342, 0.6477, 0.6672], ["O", 0.7073, 0.6634, 0.7262], ["La", 0.681, 0.3919, 0.4437], ["O", 0.4187, 0.0434, 0.505], ["Al", 0.0917, 0.9221, 0.3099], ["O", 0.7899, 0.4594, 0.109], ["Al", 0.5897, 0.7591, 0.0327], ["O", 0.0488, 0.4425, 0.1478], ["Al", 0.4516, 0.2102, 0.4605], ["O", 0.921, 0.5761, 0.9629], ["O", 0.2172, 0.8474, 0.693], ["La", 0.5502, 0.0347, 0.6667], ["Al", 0.6058, 0.1583, 0.1935], ["Al", 0.5854, 0.6455, 0.6323], ["O", 0.7538, 0.373, 0.6719], ["Al", 0.7313, 0.5761, 0.1973], ["Al", 0.0494, 0.6488, 0.9255], ["O", 0.7034, 0.9217, 0.3864], ["O", 0.7997, 0.3118, 0.9286], ["O", 0.5711, 0.2422, 0.5688], ["O", 0.249, 0.3797, 0.7584], ["Al", 0.1284, 0.4793, 0.7257], ["O", 0.3367, 0.1153, 0.9936], ["O", 0.4317, 0.898, 0.7506], ["Al", 0.0349, 0.4081, 0.4602], ["Al", 0.8992, 0.3262, 0.6581], ["O", 0.2002, 0.6113, 0.6835], ["O", 0.4512, 0.8937, 0.3316], ["O", 0.5817, 0.5058, 0.564], ["Al", 0.5167, 0.4906, 0.9302], ["Al", 0.3841, 0.8675, 0.1914], ["O", 0.5741, 0.7622, 0.531], ["Al", 0.0682, 0.819, 0.694], ["O", 0.3247, 0.1826, 0.3577], ["O", 0.5883, 0.3986, 0.0332], ["Al", 0.1646, 0.8221, 0.0809], ["O", 0.7222, 0.9178, 0.6338], ["O", 0.2575, 0.78, 0.1975], ["O", 0.9659, 0.0067, 0.3369], ["O", 0.0467, 0.0539, 0.914], ["Al", 0.7088, 0.8299, 0.5083], ["Al", 0.6116, 0.3199, 0.6958], ["O", 0.6566, 0.1617, 0.0342], ["O", 0.1518, 0.3094, 0.9594], ["O", 0.637, 0.001, 0.1773], ["La", 0.9119, 0.1823, 0.3061], ["O", 0.0217, 0.5613, 0.4223], ["Al", 0.1392, 0.6151, 0.5439], ["Al", 0.332, 0.1495, 0.1405], ["O", 0.2132, 0.9426, 0.3995], ["O", 0.3299, 0.0138, 0.206], ["O", 0.8595, 0.9972, 0.1012], ["O", 0.3365, 0.2828, 0.5564], ["O", 0.2282, 0.8379, 0.9471], ["Al", 0.3363, 0.0266, 0.3667], ["O", 0.9089, 0.3321, 0.5034], ["Al", 0.017, 0.0886, 0.7647], ["Al", 0.721, 0.0107, 0.0272], ["O", 0.1522, 0.5427, 0.882], ["Al", 0.2379, 0.4175, 0.9107], ["O", 0.3881, 0.1624, 0.7593], ["Al", 0.273, 0.2393, 0.6886], ["O", 0.0839, 0.3031, 0.3615], ["O", 0.1499, 0.1489, 0.712], ["O", 0.0292, 0.7798, 0.3242], ["O", 0.6748, 0.7082, 0.1504], ["Al", 0.2308, 0.298, 0.323], ["O", 0.0355, 0.7319, 0.567], ["O", 0.7878, 0.0414, 0.8847], ["Al", 0.0989, 0.3038, 0.0962], ["O", 0.879, 0.623, 0.221], ["O", 0.2281, 0.2606, 0.1729], ["O", 0.9019, 0.1923, 0.7362], ["O", 0.6835, 0.8662, 0.9725], ["La", 0.2609, 0.0093, 0.8394], ["O", 0.976, 0.4397, 0.7284], ["O", 0.5593, 0.1275, 0.3454], ["Al", 0.5814, 0.9768, 0.3215], ["O", 0.0043, 0.7412, 0.8133], ["O", 0.2816, 0.4445, 0.3193], ["Al", 0.9289, 0.5274, 0.1076], ["O", 0.6394, 0.1935, 0.7832], ["O", 0.2554, 0.6515, 0.4511], ["O", 0.3722, 0.4553, 0.9731], ["La", 0.4642, 0.4239, 0.2105], ["O", 0.0884, 0.9418, 0.1448], ["La", 0.81, 0.8525, 0.7978], ["La", 0.3592, 0.8218, 0.5417], ["O", 0.0033, 0.1868, 0.1272]]}, "structure_after_r2scan": {"lattice_angstrom": [[11.54, 0.059, 0.03], [0.059, 11.25, -0.294], [0.03, -0.294, 11.695]], "sites_fractional": [["Al", 0.0039, 0.0453, 0.055], ["O", 0.8133, 0.7355, 0.446], ["O", 0.4838, 0.3549, 0.3992], ["La", 0.1509, 0.6067, 0.2552], ["O", 0.6378, 0.5152, 0.3016], ["La", 0.7741, 0.5192, 0.8282], ["O", 0.1335, 0.4467, 0.5621], ["O", 0.0749, 0.6998, 0.0669], ["La", 0.8341, 0.845, 0.2388], ["O", 0.6018, 0.6229, 0.9412], ["O", 0.4692, 0.7951, 0.0711], ["O", 0.4655, 0.2261, 0.1581], ["O", 0.5539, 0.4101, 0.806], ["Al", 0.7832, 0.1859, 0.8424], ["O", 0.9835, 0.9478, 0.7089], ["Al", 0.9576, 0.7076, 0.4397], ["La", 0.3701, 0.4789, 0.5458], ["La", 0.328, 0.7089, 0.8266], ["La", 0.4881, 0.2226, 0.9321], ["O", 0.715, 0.2666, 0.2232], ["Al", 0.7168, 0.3227, 0.0686], ["O", 0.4305, 0.6557, 0.6653], ["O", 0.7035, 0.674, 0.7194], ["La", 0.6776, 0.3877, 0.4504], ["O", 0.416, 0.0408, 0.4979], ["Al", 0.0902, 0.9275, 0.3104], ["O", 0.7886, 0.4555, 0.1189], ["Al", 0.6093, 0.7525, 0.0363], ["O", 0.0522, 0.4438, 0.1349], ["Al", 0.4469, 0.2078, 0.4603], ["O", 0.9108, 0.575, 0.9652], ["O", 0.2123, 0.8454, 0.6986], ["La", 0.5453, 0.03, 0.657], ["Al", 0.602, 0.1588, 0.198], ["Al", 0.5811, 0.6578, 0.6296], ["O", 0.75, 0.3673, 0.6725], ["Al", 0.7369, 0.5778, 0.2114], ["Al", 0.036, 0.65, 0.9274], ["O", 0.7016, 0.9222, 0.3861], ["O", 0.785, 0.3164, 0.9299], ["O", 0.5667, 0.2403, 0.5699], ["O", 0.2449, 0.3843, 0.7538], ["Al", 0.1214, 0.4798, 0.723], ["O", 0.3543, 0.1002, 0.9949], ["O", 0.4266, 0.9044, 0.7437], ["Al", 0.0302, 0.4062, 0.46], ["Al", 0.8963, 0.3237, 0.6569], ["O", 0.1934, 0.6125, 0.6836], ["O", 0.4544, 0.8862, 0.3224], ["O", 0.5787, 0.5124, 0.565], ["Al", 0.5227, 0.4939, 0.9343], ["Al", 0.39, 0.8538, 0.1841], ["O", 0.5704, 0.7749, 0.5337], ["Al", 0.0647, 0.8146, 0.7002], ["O", 0.3218, 0.1803, 0.3569], ["O", 0.5749, 0.3988, 0.0414], ["Al", 0.1676, 0.8213, 0.0811], ["O", 0.7253, 0.925, 0.631], ["O", 0.2612, 0.7691, 0.1889], ["O", 0.9642, 0.0138, 0.3361], ["O", 0.0518, 0.0548, 0.9133], ["Al", 0.7081, 0.834, 0.5051], ["Al", 0.6118, 0.3099, 0.6997], ["O", 0.6563, 0.1612, 0.0415], ["O", 0.192, 0.3124, 0.9669], ["O", 0.6425, 1.0, 0.1791], ["La", 0.9102, 0.1886, 0.2904], ["O", 0.0213, 0.56, 0.4219], ["Al", 0.136, 0.6118, 0.5436], ["Al", 0.3372, 0.14, 0.139], ["O", 0.2139, 0.9425, 0.3936], ["O", 0.335, 0.0037, 0.2006], ["O", 0.8652, 0.0026, 0.1055], ["O", 0.3349, 0.278, 0.5603], ["O", 0.2318, 0.8414, 0.9512], ["Al", 0.3382, 0.0211, 0.3593], ["O", 0.9059, 0.3308, 0.5038], ["Al", 0.0188, 0.0895, 0.7674], ["Al", 0.7288, 0.0121, 0.0317], ["O", 0.142, 0.5453, 0.8779], ["Al", 0.2434, 0.4314, 0.903], ["O", 0.3869, 0.1679, 0.763], ["Al", 0.2727, 0.2378, 0.6891], ["O", 0.0802, 0.304, 0.3546], ["O", 0.1504, 0.1477, 0.7141], ["O", 0.0302, 0.7836, 0.3306], ["O", 0.6846, 0.7111, 0.1602], ["Al", 0.2272, 0.2931, 0.3161], ["O", 0.0324, 0.7315, 0.5699], ["O", 0.7955, 0.0451, 0.8936], ["Al", 0.1102, 0.3016, 0.0878], ["O", 0.8867, 0.6227, 0.2231], ["O", 0.2215, 0.2398, 0.1722], ["O", 0.9026, 0.1934, 0.7394], ["O", 0.6944, 0.864, 0.9771], ["La", 0.2628, 0.0115, 0.8391], ["O", 0.9722, 0.44, 0.7267], ["O", 0.5535, 0.127, 0.3449], ["Al", 0.5819, 0.973, 0.3179], ["O", 0.9971, 0.7411, 0.816], ["O", 0.2772, 0.4412, 0.308], ["Al", 0.9253, 0.5231, 0.1035], ["O", 0.6415, 0.1826, 0.7806], ["O", 0.2537, 0.6491, 0.4569], ["O", 0.372, 0.5005, 0.9486], ["La", 0.4679, 0.432, 0.2253], ["O", 0.0903, 0.9452, 0.1475], ["La", 0.807, 0.8567, 0.7919], ["La", 0.3491, 0.8254, 0.5426], ["O", 0.0026, 0.1949, 0.1131]]}, "run_times": ["r²SCAN and HSE06 on the channel's crystal in our DFT code (8 atoms): 279 s on 16 vCPUs (AMD EPYC).", "melt and quench of the insulator on the channel with PET-MAD, 10 runs (250 atoms): 653 to 1,737 s each on 16 vCPUs (AMD EPYC, Intel Xeon).", "r²SCAN relaxation of the stack in our DFT code, 10 runs (250 atoms): 226 to 835 s each on 16 vCPUs (AMD EPYC, Intel Xeon).", "melt, quench and vibrations of the glass with PET-MAD, on its energy's gradient, 6 runs (110 atoms): 4,251 to 4,314 s each on 4 vCPUs (AMD EPYC).", "r²SCAN relaxation of the glass in our DFT code, 6 runs (110 atoms): 75 to 379 s each on 16 vCPUs (AMD EPYC, Intel Xeon).", "levels of the glass in our DFT code, once with HSE06 and twice with dielectric-dependent PBE0, 6 runs (110 atoms): 180 to 323 s each on 16 vCPUs (AMD EPYC)."]}